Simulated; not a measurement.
{"formula": "AgMn(SO4)2", "space_group": "C2/m", "property": "effective masses", "method": {"name": "r²SCAN+U without spin–orbit coupling or phonons, as the bare bands' conductivity masses, averaged over each edge's carriers at 300 K", "program": "The DFT code and BoltzTraP2 26.3.1"}, "notes": ["A carrier's mass is the harmonic mean over directions.", "The distance to the next band is the least at one k-point, among the states within 0.1 eV of the edge.", "The masses are averaged over magnetic domains.", "The moments are held in their order, which a real crystal may have lost at 300 K. Another order, even of nearly the same energy, can halve or double a heavy mass.", "These masses can depend strongly on the U, and with the same U two codes differed by a quarter in one of our tests. Real carriers in such a crystal may hop as small polarons, which are left out.", "The remaining notes are on the crystal's structure and ground state.", "In our tests on oxides, the gap in r²SCAN with a U missed measured ones by 0.5 eV on average, and was about as often too wide as too narrow.", "r²SCAN+U can choose the wrong magnetic order, or give one to a crystal that really has none."], "caution": "Some of these results are doubtful; see the notes after them.", "structure": {"cell": {"a": 7.856, "b": 5.299, "c": 7.243, "beta": 93.5}, "sites": [["Ag", "2a", 0, 0, 0], ["Mn", "2c", 0, 0, 0.5], ["S", "4i", 0.3628, 0, 0.7221], ["O", "4i", 0.2381, 0, 0.5562], ["O", "4i", 0.2833, 0, 0.8966], ["O", "8j", 0.029, 0.2715, 0.2945]], "relaxed_in": "r²SCAN+U (U = 1.7 eV on Mn)", "starting_structure": "a calculated one, made by putting other elements into a structure from the Materials Project or the Crystallography Open Database and relaxing it with the learned potential PET-OMat"}, "values": {"electron_mass_mₑ": 7.3, "electron_masses_by_direction_mₑ": {"at 4° from the normal to the bc plane": 4.0, "along b": 8.7, "at 4° from c": 22}, "electron_density_of_states_mass_mₑ": 8.1, "effective_density_of_conduction_states_at_300_K_per_cm3": 5.7e+20, "distance_to_the_next_conduction_band_of_its_spin_eV": 2.51, "hole_mass_mₑ": 3.9, "hole_masses_by_direction_mₑ": {"at 12° from [10−1]": 2.0, "along b": 5.2, "at 7° from [101]": 12}, "hole_density_of_states_mass_mₑ": 7.8, "effective_density_of_valence_states_at_300_K_per_cm3": 5.4e+20, "distance_to_the_next_valence_band_of_its_spin_eV": 0.03}, "ground_state": {"method": "r²SCAN+U", "program": "dft", "energy_above_hull_meV_per_atom": 0, "magnetic_order": "antiferromagnetic"}, "notes_on_the_results": {"notes": ["The gap of these bands, 0.45 eV, is well under HSE06's, 1.80, but HSE06 can overstate the gaps of such compounds, so either may be the nearer.", "The real crystal may be a metal, without these band edges.", "The magnetic cell is twice as large as the crystal's primitive cell. That folds the bands, so the next band can be the same one, brought from another wavevector."], "on_the_method": {"known_error": "We have no test on magnets or on bands as narrow as its electrons' and holes', whose masses depend strongly on the functional and the U, and whose real carriers often hop as small polarons."}}, "run_times": {"this_property": ["r²SCAN+U single point with band energies, 6 runs (24 atoms, 144 k-points, spin-polarised): from 30 s (bands at 2 k-points) to 98 s (bands at 305 k-points) on 16 vCPUs (AMD EPYC), summing to 6.9 min.", "BoltzTraP2, band interpolation and Boltzmann transport (24 atoms, 10 bands, 522 irreducible k-points): 11 s on 4 vCPUs (AMD EPYC).", "Together these used 1.9 vCPU-hours."]}}